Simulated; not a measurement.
{"formula": "LaFe4Al", "space_group": "Cmmm", "property": "altermagnetism and spin splitting", "method": {"name": "r²SCAN", "program": "dft", "known_error": "Its classing of a given order agreed with a second analysis for all 137 antiferromagnets in our tests, so it is as sure as the calculated order and structure."}, "notes": ["In the calculated order, spins are parallel out to 2.94 Å, and opposed in all of the Fe2–Fe2 pairs at 3.35 Å and in none of the Fe1–Fe1 pairs at 4.00 Å. An element's sites are numbered as they come in the structure. The real crystal's pattern can be another.", "The remaining notes are on the crystal's structure and ground state.", "r²SCAN puts the magnetic metals Cr, Fe and Co too low in energy beside many of their compounds, so one that has been made can seem unstable, most of all where that element is among its competing phases.", "r²SCAN can give a metal moments that are too large, or that the real one lacks, and can choose the wrong order."], "values": {"is_altermagnet": false, "largest_spin_moment_within_a_sphere_μB": 2.67, "best_other_order_less_best_altermagnet_meV_per_magnetic_atom": -234}, "structure": {"cell": {"a": 5.271, "b": 9.321, "c": 3.998}, "sites": [["La", "2a", 0, 0, 0], ["Fe", "4f", 0.25, 0.25, 0.5], ["Fe", "4i", 0, 0.3202, 0], ["Al", "2c", 0.5, 0, 0.5]], "relaxed_in": "r²SCAN", "starting_structure": "a guess, made by putting other elements into another crystal's structure, and relaxing or resizing it with learned potentials"}, "ground_state": {"method": "r²SCAN", "program": "dft", "energy_above_hull_meV_per_atom": 120, "magnetic_order": "antiferromagnetic"}, "notes_on_the_results": {"notes": ["It isn't an altermagnet, since a translation takes one spin's atoms to the other's, which makes the two spins' bands the same at every k-point. Of the orders that were searched, the best altermagnet lies 234 meV per Fe higher. That compares the best order of each sort on the structure and k-points of the search's rougher runs, and so leaves out what each gains by relaxing."]}}